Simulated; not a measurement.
{"formula": "GeSi3", "space_group": "P-4m2", "property": "a dopant's or impurity's charge states, levels and formation energy", "of": {"defect": "Au on Ge's site"}, "series": ["Guests on Ge's site in GeSi3 (P-4m2)", "Au on Ge's site in different crystals"], "results": {"r²SCAN": {"method": {"name": "r²SCAN supercell at one k-point, searched from several starting structures in PBEsol, corrected for its size, and set against HSE06's band edges, with the energies of the states that are stable or nearly so from a larger supercell of 96 atoms at four k-points", "program": "VASP 6.6.1 for the supercells and the alignment of the band edges, and our DFT code for the host's permittivities, gap in HSE06 and competing phases, with our own scripts for the search, the relaxations and the size correction", "known_error": "As it's run here, against 33 measured levels of 4d and 5d metals on a site (21 in Si or Ge), this method was 0.18 eV off on average, or 14% of the gap (35% at worst), and mostly too high, where guessing mid-gap is 26% off. Any that it didn't find in the gap (5) count as at its edge. That passed our mark. For impurities of all sorts it missed our pass mark in Ge, since it lacked over a fifth of the levels and it often mistook the change from one guest to another: 29 levels were 24% of the gap off on average, and mostly too high. The tests of the method as it's run here weren't blind: the calculation, and our rules for which values count, were refined after results on those cases had been seen, though nothing was fitted to them. Formation energies were checked only for 8 interstitial 3d metals in Si, and were 0.43 eV (16%) from measured ones on average, and mostly too low.", "formation_energies": "They are VASP's, all raised by 0.03 eV, which is our DFT code's difference from it on single points at a charge of 0, each with its own elements. That is because VASP's PAW files here are lighter."}, "values": {"host_band_gap_in_HSE06_eV": 0.92, "stable_charges": [1, 0, -1], "transition_levels": [{"charges": "+1/0", "above_valence_band_eV": 0.32, "below_conduction_band_eV": 0.6}, {"charges": "0/-1", "above_valence_band_eV": 0.62, "below_conduction_band_eV": 0.31}], "formation_energy_with_fermi_level_at_valence_band_top_eV": {"+1": 1.29, "0": 1.61, "-1": 2.23, "-2": 3.62}, "formation_energy_with_fermi_level_in_mid_gap_eV": 1.61, "growth_for_these_energies": {"favours_the_defect": "most", "chemical_potentials_from_elements_at_0_K_eV": {"Au": -0.02, "Ge": 0.0}, "in_equilibrium_with": ["the phases into which the crystal would decompose, in its place", "elemental Ge", "elemental Si", "solid Au₄Si from OQMD"]}, "unpaired_electrons": {"+1": null, "0": 1, "-1": 0}, "capture_of_a_carrier": {"check_of_the_relaxation_energy": {"method": "r²SCAN in VASP, on its own structures, corrected for each cell's size", "in_the_first_supercell_at_one_k_point_eV": 0.11, "in_96_atoms_with_four_k_points_eV": 0.06}, "charge_before": 1, "captures": "electron", "zero_phonon_line_eV": 0.6, "relaxation_energy_eV": 0.11, "mean_phonon_energy_meV": 31, "huang_rhys_factor": 3.7, "classical_barrier_to_nonradiative_capture_eV": 0.53, "emission_peak_if_radiative_eV": 0.49, "emission_width_at_300_K_eV": 0.19}}, "bader_charges": {"method": "Bader's partition of r²SCAN's density in our DFT code, on VASP's structures and spins, in units of e. They are usually much smaller than formal charges.", "doubt": "For this defect, or for many in silicon, our DFT code warned of the partition, or left some electrons in basins without a nucleus. So all these charges may be far off.", "by_the_cell's_charge": {"+1": {"guest": -1.13, "atom_that_it_replaces": -0.38, "nearest_neighbours": [{"element": "Si", "count": 4, "mean_charge": 0.28, "in_the_perfect_crystal": 0.17}]}, "0": {"guest": -1.2, "atom_that_it_replaces": -0.38, "nearest_neighbours": [{"element": "Si", "count": 4, "mean_charge": 0.35, "in_the_perfect_crystal": 0.17}]}, "−1": {"guest": -1.37, "atom_that_it_replaces": -0.38, "nearest_neighbours": [{"element": "Si", "count": 4, "mean_charge": 0.47, "in_the_perfect_crystal": 0.17}]}}}, "second_code": {"method": "Our DFT code repeated the stable states in r²SCAN as single points on VASP's structures and spins, with its own PAW files and its own energies of the elements. It then searched each for a lower electronic state, with the spin free and the atoms held. The structures, the band edges, any change in a larger supercell and any hydrogen-like estimate are taken from the first calculation, so those aren't checked.", "levels_above_valence_band": {"(+1/0)": {"VASP_eV": 0.32, "dft_eV": 0.32, "difference_as_percent_of_the_gap": 0.1}, "(0/−1)": {"VASP_eV": 0.62, "dft_eV": 0.61, "difference_as_percent_of_the_gap": -0.6}}, "formation_energy_from_the_elements_in_mid_gap": {"VASP_eV": 1.56, "dft_eV": 1.59, "difference_as_percent": 2.0}, "search_by_charge": {"+1": "It found no state more than 0.05 eV lower.", "0": "It found no state more than 0.05 eV lower.", "−1": "It found no state more than 0.05 eV lower."}}, "g0w0": {"method": "Our DFT code ran G₀W₀ from r²SCAN, without spin–orbit coupling, on the host's own cell, with a k-mesh of 4×4×3, and on the defect's closed shells, with the supercell's 48 sites and one k-point. A closed shell's quasiparticle gives the level with the atoms held, and our own code corrects that for the cell's size, taking its charge as a point. VASP's energy of the relaxation that follows is added where an electron leaves, and subtracted where one arrives. A level that takes several electrons at once is the mean of its steps. These levels weren't converged in the cell's size or checked against measurements, and a d or f level can depend strongly on the functional from which G₀W₀ starts.", "host's_gap_eV": 1.05, "levels": {"(+1/0)": {"r²SCAN's_level_as_percent_of_HSE06's_gap": 35, "G₀W₀'s_level_above_its_valence_band_eV": 0.3, "as_percent_of_its_gap": 29, "steps": [{"from_charge": 1, "to_charge": 0, "G₀W₀'s_level_with_the_atoms_held_eV": 0.35, "r²SCAN's_relaxation_energy_eV": 0.11, "change_in_a_larger_supercell_eV": 0.07}]}, "(0/−1)": {"r²SCAN's_level_as_percent_of_HSE06's_gap": 67, "G₀W₀'s_level_above_its_valence_band_eV": 0.64, "as_percent_of_its_gap": 61, "steps": [{"from_charge": -1, "to_charge": 0, "G₀W₀'s_level_with_the_atoms_held_eV": 0.59, "r²SCAN's_relaxation_energy_eV": 0.14, "change_in_a_larger_supercell_eV": -0.09}]}}}}, "HSE06": {"method": {"name": "HSE06 supercell at one k-point, with the atoms relaxed from where r²SCAN left them after a search in PBEsol, and corrected for its size, with r²SCAN's changes of energy in a larger supercell of 96 atoms at four k-points", "program": "Our DFT code, after the semilocal runs in VASP 6.6.1, with our own scripts for the search, the relaxations and the size correction", "known_error": "As it's run here, against 33 measured levels of 4d and 5d metals on a site (21 in Si or Ge), this method was 0.12 eV off on average, or 10% of the gap (32% at worst), and mostly too high, where guessing mid-gap is 26% off. Any that it didn't find in the gap (6) count as at its edge. That passed our mark. For impurities of all sorts it missed our pass mark in Ge, since it lacked over a fifth of the levels and it often mistook the change from one guest to another: 30 levels were 24% of the gap off on average, and mostly too high. The tests of the method as it's run here weren't blind: the calculation, and our rules for which values count, were refined after results on those cases had been seen, though nothing was fitted to them."}, "values": {"host_band_gap_eV": 0.91, "stable_charges": [1, 0, -1], "transition_levels": [{"charges": "+1/0", "above_valence_band_eV": 0.28, "below_conduction_band_eV": 0.64}, {"charges": "0/-1", "above_valence_band_eV": 0.54, "below_conduction_band_eV": 0.37}], "capture_of_a_carrier": {"check_of_the_relaxation_energy": {"method": "r²SCAN in VASP, on its own structures, corrected for each cell's size", "in_the_first_supercell_at_one_k_point_eV": 0.14, "in_96_atoms_with_four_k_points_eV": 0.1}, "charge_before": -1, "captures": "hole", "zero_phonon_line_eV": 0.54, "relaxation_energy_eV": 0.13, "mean_phonon_energy_meV": 31, "huang_rhys_factor": 4.0, "classical_barrier_to_nonradiative_capture_eV": 0.35, "emission_peak_if_radiative_eV": 0.42, "emission_width_at_300_K_eV": 0.2}}}, "DD-RSH-CAM": {"method": {"name": "DD-RSH-CAM supercell at one k-point, with the atoms relaxed from where r²SCAN left them after a search in PBEsol, and corrected for its size, with r²SCAN's changes of energy in a larger supercell of 96 atoms at four k-points", "program": "Our DFT code, after the semilocal runs in VASP 6.6.1, with our own scripts for the search, the relaxations and the size correction", "known_error": "As it's run here, against 31 measured levels of 4d and 5d metals on a site (21 in Si or Ge), this method was 0.17 eV off on average, or 13% of the gap (32% at worst), and mostly too high, where guessing mid-gap is 25% off. Any that it didn't find in the gap (6) count as at its edge. That passed our mark. It gave no value for 2 more. For impurities of all sorts it missed our pass mark in Ge, since it lacked over a fifth of the levels and it often mistook the change from one guest to another: 30 levels were 23% of the gap off on average, and mostly too high. The tests of the method as it's run here weren't blind: the calculation, and our rules for which values count, were refined after results on those cases had been seen, though nothing was fitted to them."}, "values": {"host_band_gap_eV": 0.86, "stable_charges": [1, 0, -1], "transition_levels": [{"charges": "+1/0", "above_valence_band_eV": 0.3, "below_conduction_band_eV": 0.56}, {"charges": "0/-1", "above_valence_band_eV": 0.56, "below_conduction_band_eV": 0.31}], "capture_of_a_carrier": {"check_of_the_relaxation_energy": {"method": "r²SCAN in VASP, on its own structures, corrected for each cell's size", "in_the_first_supercell_at_one_k_point_eV": 0.14, "in_96_atoms_with_four_k_points_eV": 0.1}, "charge_before": -1, "captures": "hole", "zero_phonon_line_eV": 0.56, "relaxation_energy_eV": 0.12, "mean_phonon_energy_meV": 30, "huang_rhys_factor": 4.0, "classical_barrier_to_nonradiative_capture_eV": 0.4, "emission_peak_if_radiative_eV": 0.44, "emission_width_at_300_K_eV": 0.2}}}}, "agreement": "The functionals r²SCAN, HSE06 and DD-RSH-CAM agree that this defect can turn positive (a donor level) or negative (an acceptor level), and that it is stable at a charge of +1, 0 and −1. A level counts here however deep it is, and needn't dope the crystal. Of the levels that can be compared, (0/−1) differs most: r²SCAN, HSE06 and DD-RSH-CAM put it 67%, 59% and 65% of the way up their gaps, and differ by 8% of the gap. These results aren't independent: the hybrids start from r²SCAN's structures and spins, or from each other's, and try no other charge, and r²SCAN takes HSE06's band edges.", "formation_energy_from_the_elements_in_mid_gap": {"about": "The guest comes from its element at 0 K, and any atom that it replaces returns to its own, so no compound limits their chemical potentials. The Fermi level is in the middle of HSE06's gap, and each method has its own lowest charge there. The elements have r²SCAN's structures and magnetic orders in each method, but for weak moments and moves worth under 0.05 eV, and any change that r²SCAN found in a larger supercell is added in each. Unless it's noted otherwise, the r²SCAN and rev-vdW-DF2 values are VASP's, shifted by our DFT code's difference from it on single points in r²SCAN. The HSE06 value comes from the same code and supercells as its levels, with no dispersion forces. The rev-vdW-DF2 value comes from single points in VASP on r²SCAN's structures and spins, at each charge within 0.5 eV of the lowest in r²SCAN. HSE06's and rev-vdW-DF2's formation energies haven't been checked against measurements.", "r²SCAN": {"program": "VASP, shifted towards our DFT code", "charge": 0, "energy_eV": 1.59}, "HSE06": {"program": "our DFT code", "charge": 0, "energy_eV": 1.87, "by_charge_with_fermi_level_at_valence_band_top_eV": {"+1": 1.59, "0": 1.87, "−1": 2.41}}, "rev-vdW-DF2": {"program": "VASP, shifted towards our DFT code", "charge": 0, "energy_eV": 1.44}, "agreement": {"on_the_sign": "they agree", "spread_eV": 0.43, "spread_as_percent_of_the_mean_size": 26}}, "explaining_quantities": {"about": "These are for the first supercell, and the charges that came out stable, except those whose energy is only an estimate. Each functional relaxes from the last one's structure, and stops once it's predicted to gain under 8 meV more (16 in r²SCAN, after its first step), so distances may be a few hundredths of an Å off its own minimum, or still the last one's. One k-point can split bonds that should be equal, by as much as 6% for a soft centre in a narrow gap, and so a splitting of that size doesn't show a real distortion. A guest's move off its site may be false too. Orbitals are Kohn–Sham ones at the supercell's one k-point, which misses the band edges, and count from that functional's own valence-band top with no correction for the cell's charge, so they aren't transition levels. The nearest atoms needn't all be bonded.", "host_band_edges_on_r²SCAN's_structure_with_the_mean_potentials_aligned": {"r²SCAN": {"valence_band_top_eV": 0.0, "conduction_band_bottom_eV": 0.57}, "HSE06": {"valence_band_top_eV": -0.23, "conduction_band_bottom_eV": 0.69}}, "host_static_permittivity_in_r²SCAN_principal_values": [12.4, 12.4, 12.4], "r²SCAN": {"moments_and_shares": "within VASP's atomic spheres", "nearest_atoms_of_the_replaced_atom_Å": {"Si": [2.39, 2.39, 2.4, 2.4]}, "by_charge": {"+1": {"is_settled": false, "nearest_atoms_Å": {"Si": [2.42, 2.43, 2.44, 2.44]}, "guest_off_its_site_Å": 0.04, "largest_move_of_a_host_atom_Å": 0.18, "the_cell's_moment_μB": 0, "highest_filled_orbital": {"eV": -0.3, "percent_on_the_guest": 18}, "lowest_empty_orbital": {"eV": 0.25, "percent_on_the_guest": 27}}, "0": {"nearest_atoms_Å": {"Si": [2.4, 2.41, 2.42, 2.42]}, "guest_off_its_site_Å": 0.02, "largest_move_of_a_host_atom_Å": 0.16, "the_cell's_moment_μB": 1, "moment_on_the_guest_μB": 0.12, "highest_filled_orbital": {"eV": 0.05, "percent_on_the_guest": 26}, "lowest_empty_orbital": {"eV": 0.47, "percent_on_the_guest": 27}}, "-1": {"no_atom_moved_in_this_functional": true, "nearest_atoms_Å": {"Si": [2.36, 2.37, 2.38, 2.39]}, "guest_off_its_site_Å": 0.08, "largest_move_of_a_host_atom_Å": 0.19, "the_cell's_moment_μB": 0, "highest_filled_orbital": {"eV": 0.23, "percent_on_the_guest": 27}, "lowest_empty_orbital": {"eV": 0.76, "percent_on_the_guest": 24}}}}, "HSE06": {"moments_and_shares": "Hirshfeld's and Voronoi's, in our DFT code", "nearest_atoms_of_the_replaced_atom_Å": {"Si": [2.39, 2.39, 2.4, 2.4]}, "by_charge": {"+1": {"nearest_atoms_Å": {"Si": [2.43, 2.43, 2.45, 2.45]}, "guest_off_its_site_Å": 0.04, "largest_move_of_a_host_atom_Å": 0.2, "the_cell's_moment_μB": 0, "highest_filled_orbital": {"eV": -0.35, "percent_on_the_guest": 10}, "lowest_empty_orbital": {"eV": 0.62, "percent_on_the_guest": 17}}, "0": {"nearest_atoms_Å": {"Si": [2.41, 2.42, 2.42, 2.42]}, "guest_off_its_site_Å": 0.02, "largest_move_of_a_host_atom_Å": 0.19, "the_cell's_moment_μB": 1, "moment_on_the_guest_μB": 0.21, "highest_filled_orbital": {"eV": 0.05, "percent_on_the_guest": 17}, "lowest_empty_orbital": {"eV": 0.79, "percent_on_the_guest": 18}}, "-1": {"nearest_atoms_Å": {"Si": [2.38, 2.39, 2.4, 2.4]}, "guest_off_its_site_Å": 0.09, "largest_move_of_a_host_atom_Å": 0.2, "the_cell's_moment_μB": 0, "highest_filled_orbital": {"eV": 0.23, "percent_on_the_guest": 17}, "lowest_empty_orbital": {"eV": 1.14, "percent_on_the_guest": 16}}}}, "DD-RSH-CAM": {"moments_and_shares": "Hirshfeld's and Voronoi's, in our DFT code", "nearest_atoms_of_the_replaced_atom_Å": {"Si": [2.39, 2.39, 2.4, 2.4]}, "by_charge": {"+1": {"nearest_atoms_Å": {"Si": [2.43, 2.44, 2.45, 2.45]}, "guest_off_its_site_Å": 0.03, "largest_move_of_a_host_atom_Å": 0.21, "the_cell's_moment_μB": 0, "highest_filled_orbital": {"eV": -0.34, "percent_on_the_guest": 10}, "lowest_empty_orbital": {"eV": 0.63, "percent_on_the_guest": 16}}, "0": {"nearest_atoms_Å": {"Si": [2.41, 2.42, 2.43, 2.43]}, "guest_off_its_site_Å": 0.02, "largest_move_of_a_host_atom_Å": 0.19, "the_cell's_moment_μB": 1, "moment_on_the_guest_μB": 0.2, "highest_filled_orbital": {"eV": 0.08, "percent_on_the_guest": 16}, "lowest_empty_orbital": {"eV": 0.79, "percent_on_the_guest": 16}}, "-1": {"nearest_atoms_Å": {"Si": [2.39, 2.39, 2.4, 2.4]}, "guest_off_its_site_Å": 0.08, "largest_move_of_a_host_atom_Å": 0.2, "the_cell's_moment_μB": 0, "highest_filled_orbital": {"eV": 0.25, "percent_on_the_guest": 16}, "lowest_empty_orbital": {"eV": 1.13, "percent_on_the_guest": 15}}}}}, "structure": {"host": {"relaxed_in": "r²SCAN", "relaxed_by": "our DFT code", "cell": {"a": 3.886, "c": 5.493}, "sites": [["Ge", "1a", 0, 0, 0], ["Si", "1c", 0.5, 0.5, 0.5], ["Si", "2g", 0, 0.5, 0.2549]], "starting_structure": "an ordered model of a disordered alloy, made by putting other elements into a structure from the Materials Project or the Crystallography Open Database and relaxing it with the learned potential PET-OMat"}, "defect_in_r²SCAN": {"supercell_vectors_Å": [[-3.886, -7.771, -5.493], [3.886, -7.771, 5.493], [-7.771, 3.886, 5.493]], "the_16_nearest_atoms_from_the_guest_by_charge_Å": {"+1, not settled": [["Si", 1.83, -0.01, -1.59], ["Si", -1.84, -0.02, -1.58], ["Si", 0.0, 1.9, 1.53], ["Si", -0.01, -1.91, 1.52], ["Ge", 3.73, 0.0, -0.02], ["Ge", -3.76, -0.02, -0.05], ["Ge", 0.03, 3.77, -0.03], ["Ge", -0.02, -3.79, -0.02], ["Si", -1.97, 1.94, 2.77], ["Si", 1.95, -1.96, 2.79], ["Si", -1.97, -1.96, 2.77], ["Si", 1.96, 1.96, 2.79], ["Si", -1.93, 1.97, -2.84], ["Si", 1.92, 1.95, -2.87], ["Si", -1.93, -2.01, -2.84], ["Si", 1.93, -1.99, -2.87]], "0": [["Si", -1.89, -0.01, -1.48], ["Si", 1.92, -0.02, -1.46], ["Si", 0.02, 1.85, 1.55], ["Si", 0.03, -1.86, 1.54], ["Ge", 0.02, 3.76, 0.02], ["Ge", 0.01, -3.78, 0.02], ["Ge", -3.81, -0.02, -0.02], ["Ge", 3.83, 0.0, 0.01], ["Si", -1.94, 1.95, -2.78], ["Si", 1.96, 1.93, -2.78], ["Si", -1.93, -1.97, -2.78], ["Si", -1.94, -1.94, 2.8], ["Si", -1.94, 1.94, 2.81], ["Si", 1.97, -1.96, -2.79], ["Si", 1.98, 1.96, 2.82], ["Si", 1.98, -1.96, 2.82]], "-1": [["Si", -1.94, -0.01, -1.34], ["Si", 1.96, -0.04, -1.33], ["Si", -0.02, 1.78, 1.59], ["Si", 0.04, -1.8, 1.56], ["Ge", -0.02, 3.72, 0.09], ["Ge", 0.02, -3.75, 0.08], ["Si", 1.97, 1.89, -2.68], ["Si", -1.95, -1.94, -2.69], ["Si", -1.98, 1.91, -2.7], ["Si", 1.99, -1.94, -2.7], ["Ge", -3.88, -0.04, 0.01], ["Ge", 3.9, 0.0, 0.06], ["Si", -1.93, -1.94, 2.84], ["Si", 1.94, 1.95, 2.86], ["Si", -1.96, 1.95, 2.87], ["Si", 1.97, -1.96, 2.87]]}}}, "notes": {"on all the methods": ["Charges from +1 to −3 were calculated, in a supercell of 48 atoms whose images lie 10.3 Å apart. There, at one mean-value k-point, away from Γ, VASP relaxed 33 defect structures with PBEsol, and then, with r²SCAN, the best at each charge that the defect held. A relaxation stops, often at its first step in the second functional, once it is predicted to gain under 4 meV more in the first or 8 meV in the second (16 after its first step), and that gain is counted. One that runs out of steps may have up to 50 meV left. The size correction (after Kumagai and Oba) uses a static permittivity of 12.4. Of the structures in PBEsol, 16 began from random distortions, at charges of +1, 0, −1 and −2. Where PBEsol left other forms near the best there, the lowest few were relaxed in r²SCAN too. That stage found no clearly lower state that is counted.", "Only the nearest neighbours are listed, so longer bonds may be left out.", "Every value leaves out spin–orbit coupling, which in r²SCAN narrows the host's gap by 0.04 eV (7%). It is strong in the 5d shell of Au, so any level or spin that involves that shell is less sure.", "The host was relaxed with its symmetry kept. On a coarser k-mesh that both codes took, VASP's gap with the supercell's PAW files differs from our DFT code's in HSE06 by +0.010 eV (+1.1%), and in DD-RSH-CAM by +0.031 eV (+3.5%).", "DD-RSH-CAM's share of exact exchange comes from the electronic permittivity in r²SCAN, and wasn't made self-consistent. Fitted to the screening in the random-phase approximation on r²SCAN's bands, its inverse range is 1.23 Å⁻¹.", "The search can still miss a lower structure. In 91 settled defects of a random sample, twelve further random starting structures at each charge that they held lowered the least energy at some Fermi level by over 0.1 eV in 11, in r²SCAN's first supercell. The median of those falls was 0.4 eV (17% of the gap), and the largest 1.9 eV. Counting unstable charges too, 27 of 424 states fell by over 0.1 eV. This record's values include no such further random structures.", "To scale any error here, 0.1 eV is 11% of this crystal's gap in HSE06. The tests and other runs of ours that the methods' notes cite mostly used earlier builds of the programs."], "on r²SCAN": ["Aligned by the mean electrostatic potential, HSE06's valence-band top lies 0.23 eV below r²SCAN's, and its conduction-band bottom 0.12 eV above r²SCAN's, whose gap is 0.57 eV with the supercell's settings. Unless it is said below, a deep level stays put while those edges move, so its depth changes by that edge's shift.", "With r²SCAN, VASP also relaxed the states that are stable or nearly so in a larger supercell, of 96 atoms whose images lie 13.5 Å apart, and corrected them likewise. That changed their energies by +0.31 eV at +1, +0.37 eV at 0 and +0.28 eV at −1. In that cell they and the perfect crystal were last relaxed with four k-points in place of one, which by itself changed their energies by up to 0.11 eV. The results include those changes, while the structures and the relaxation that follows a capture are the first cell's. Any other charge takes the change of the nearest one that was repeated. Counting from the valence-band top, the first cell alone gave (+1/0) at 0.26 eV; (0/−1) at 0.70 eV. A still larger cell might move the formation energy by up to as much again, either way.", "At a charge of −1, it has 4 Si at 2.37 Å, where Ge had 4 Si at 2.39 Å. At a charge of 0, with one unpaired electron and 58% of the atoms' spin on one Au and two Si, it has 4 Si at 2.41 Å, where Ge had 4 Si at 2.39 Å. At a charge of +1, it has 4 Si at 2.43 Å, where Ge had 4 Si at 2.39 Å.", "These energies put the crystal 8 meV per atom above its competing phases of other formulas, which is within the functional's error, so it is taken as level with them, which narrows the chemical potentials' range or fixes them.", "At a charge of +1 the defect can capture an electron from the conduction-band bottom, which frees 0.60 eV. The atoms then move, by 1.8 amu^½ Å in mass-weighted distance, and give 0.11 eV to phonons, so the emission peaks at 0.49 eV. By the forces that set off that motion, the phonons' mean energy is 31 meV, and so the Huang–Rhys factor is 3.7. That makes the band 0.14 eV wide at half its height in the cold, and 0.19 eV at 300 K. The two states' parabolas cross 0.53 eV up, which is the classical barrier to capture without light. Any error in HSE06's gap passes into these energies. Stiff modes rule the phonons' mean energy, so the Huang–Rhys factor is a lower bound. This isn't the light of a transition within Au's own d or f shells, which wasn't calculated. In our tests of an earlier version of this method in GaN, emission peaks were 0.15 to 0.9 eV too low, or 4 to 26% of its gap.", "Where Au has a partly filled d or f shell, its levels are less sure, since r²SCAN misplaces such a shell. The spin isn't settled, since in the first supercell, with two unpaired electrons the charge of +1 lies only about 0.15 eV higher than with none.", "With the Fermi level at the valence-band top, the formation energy is 5.23 eV at a charge of −3. By these runs that charge is never stable, and in a larger cell the defect may not keep it.", "At a charge of −2, where it isn't stable, the last carriers may be the band's own, which only so small a cell holds near the defect.", "The chemical potentials rest on energies at 0 K in r²SCAN, by our DFT code, of the elements, the host and any competing phases, each relaxed within its symmetry and searched for lower magnetic states in small cells. Those phases were picked from lists of known and predicted crystals by earlier calculations and learned potentials' estimates, so one may have been missed. Unmeasured cells that seem to be only the host with a little of the guest weren't counted.", "The potentials depend on a compound of which our lists have no measured structure. If it isn't really so stable, the defect would usually cost less."], "on HSE06": ["Our DFT code then relaxed the perfect cell and seven of the defect's structures in HSE06, on the same lattice. The perfect cell's atoms hardly moved. The valence-band top and the gap of 0.91 eV are HSE06's by our DFT code for the crystal's own cell, whose atoms were relaxed likewise, but on a k-mesh and with its symmetry kept. That narrowed the gap by 0.01 eV.", "At each structure's end our DFT code searched for a lower electronic state, with the net spin free. The atoms were held in that search, so it can miss a state that is lower only once they have moved. For the states that count it found none more than 0.03 eV lower.", "With r²SCAN, VASP also relaxed the states that are stable or nearly so in a larger supercell, of 96 atoms whose images lie 13.5 Å apart, and corrected them likewise. That changed their energies by +0.31 eV at +1, +0.37 eV at 0 and +0.28 eV at −1. In that cell they and the perfect crystal were last relaxed with four k-points in place of one, which by itself changed their energies by up to 0.11 eV. HSE06 wasn't run in that cell, and its energies at those charges are given the same changes. Any other charge takes the change of the nearest one that was repeated.", "As the Fermi level rises through the gap, the defect's charge goes from +1 to 0, then −1. (+1/0) lies 0.28 eV above the valence-band top and 0.64 eV below the conduction-band bottom. (0/−1) lies 0.54 eV above the valence-band top and 0.37 eV below the conduction-band bottom.", "Counting from the valence-band top, the study from r²SCAN's energies, in HSE06's gap of 0.92 eV on r²SCAN's structure, has (+1/0) at 0.32 eV; (0/−1) at 0.62 eV.", "At a charge of −1, it has 4 Si at 2.39 Å, where Ge had 4 Si at 2.39 Å. At a charge of 0, with one unpaired electron and 52% of the atoms' spin on one Au and two Si, it has 4 Si at 2.42 Å, where Ge had 4 Si at 2.39 Å. At a charge of +1, it has 4 Si at 2.44 Å, where Ge had 4 Si at 2.39 Å.", "The defect's own relaxation in HSE06 gained 0.01 eV at +1, 0.01 eV at 0, 0.01 eV at −1, 0.01 eV at −2 and 0.01 eV at −3.", "At a charge of −1 the defect can capture a hole from the valence-band top, which frees 0.54 eV. The atoms then move, by 2.0 amu^½ Å in mass-weighted distance, and give 0.13 eV to phonons, so the emission peaks at 0.42 eV. By the forces that set off that motion, the phonons' mean energy is 31 meV, and so the Huang–Rhys factor is 4.0. That makes the band 0.15 eV wide at half its height in the cold, and 0.20 eV at 300 K. The two states' parabolas cross 0.35 eV up, which is the classical barrier to capture without light. Any error in HSE06's gap passes into these energies. Stiff modes rule the phonons' mean energy, so the Huang–Rhys factor is a lower bound. This isn't the light of a transition within Au's own d or f shells, which wasn't calculated. This hybrid's light, as it's calculated here, wasn't checked against measurement.", "Where Au has a partly filled d or f shell, its levels are less sure, since its starting structures and spins come from semilocal functionals, and a hybrid too can misplace such a shell."], "on DD-RSH-CAM": ["Our DFT code then relaxed the perfect cell and seven of the defect's structures in DD-RSH-CAM, on the same lattice. The perfect cell's atoms hardly moved. The valence-band top and the gap of 0.86 eV are DD-RSH-CAM's by our DFT code for the crystal's own cell, whose atoms were relaxed likewise, but on a k-mesh and with its symmetry kept. That narrowed the gap by 0.03 eV. DD-RSH-CAM's share of exact exchange falls from 100% at short range to 8% at long range, which is the inverse of the crystal's electronic permittivity, and is half way between at 0.4 Å.", "At each structure's end our DFT code searched for a lower electronic state, with the net spin free. The atoms were held in that search, so it can miss a state that is lower only once they have moved. For the states that count it found none more than 0.03 eV lower.", "With r²SCAN, VASP also relaxed the states that are stable or nearly so in a larger supercell, of 96 atoms whose images lie 13.5 Å apart, and corrected them likewise. That changed their energies by +0.31 eV at +1, +0.37 eV at 0 and +0.28 eV at −1. In that cell they and the perfect crystal were last relaxed with four k-points in place of one, which by itself changed their energies by up to 0.11 eV. DD-RSH-CAM wasn't run in that cell, and its energies at those charges are given the same changes. Any other charge takes the change of the nearest one that was repeated.", "As the Fermi level rises through the gap, the defect's charge goes from +1 to 0, then −1. (+1/0) lies 0.30 eV above the valence-band top and 0.56 eV below the conduction-band bottom. (0/−1) lies 0.56 eV above the valence-band top and 0.31 eV below the conduction-band bottom.", "Counting from the valence-band top, the study from r²SCAN's energies, in HSE06's gap of 0.9 eV, has (+1/0) at 0.32 eV; (0/−1) at 0.62 eV. That puts (+1/0) 0.60 eV and (0/−1) 0.31 eV below HSE06's conduction-band bottom.", "At a charge of −1, it has 4 Si at 2.40 Å, where Ge had 4 Si at 2.39 Å. At a charge of 0, with one unpaired electron and 51% of the atoms' spin on one Au and two Si, it has 4 Si at 2.42 Å, where Ge had 4 Si at 2.39 Å. At a charge of +1, it has 4 Si at 2.44 Å, where Ge had 4 Si at 2.39 Å.", "The defect's own relaxation in DD-RSH-CAM gained 0.01 eV at +1, 0.01 eV at 0, 0.01 eV at −1, 0.01 eV at −2 and 0.01 eV at −3.", "At a charge of −1 the defect can capture a hole from the valence-band top, which frees 0.56 eV. The atoms then move, by 2.0 amu^½ Å in mass-weighted distance, and give 0.12 eV to phonons, so the emission peaks at 0.44 eV. By the forces that set off that motion, the phonons' mean energy is 30 meV, and so the Huang–Rhys factor is 4.0. That makes the band 0.14 eV wide at half its height in the cold, and 0.20 eV at 300 K. The two states' parabolas cross 0.40 eV up, which is the classical barrier to capture without light. Any error in DD-RSH-CAM's gap passes into these energies. Stiff modes rule the phonons' mean energy, so the Huang–Rhys factor is a lower bound. This isn't the light of a transition within Au's own d or f shells, which wasn't calculated. This hybrid's light, as it's calculated here, wasn't checked against measurement.", "Where Au has a partly filled d or f shell, its levels are less sure, since its starting structures and spins come from semilocal functionals, and a hybrid too can misplace such a shell."]}, "run_times": ["HSE06 single point, with a search for lower states, in our DFT code, 2 runs (48 atoms): 103 to 143 s each on 8 vCPUs (AMD EPYC, Intel Xeon).", "HSE06 relaxation, with a search for lower states, in our DFT code, 8 runs (48 atoms): 117 to 803 s each on 8 vCPUs (AMD EPYC, Intel Xeon).", "HSE06 band edges of the host in our DFT code, 2 runs (4 atoms): 7 to 33 s each on 16 vCPUs (Intel Xeon).", "HSE06 relaxation of the host's own cell in our DFT code (4 atoms): 11 s on 8 vCPUs (Intel Xeon).", "DD-RSH-CAM single point, with a search for lower states, in our DFT code, 2 runs (48 atoms): 131 to 156 s each on 8 vCPUs (AMD EPYC, Intel Xeon).", "DD-RSH-CAM relaxation, with a search for lower states, in our DFT code, 8 runs (48 atoms): 64 to 851 s each on 8 vCPUs (AMD EPYC, Intel Xeon).", "DD-RSH-CAM band edges of the host in our DFT code, 2 runs (4 atoms): 8 to 38 s each on 16 vCPUs (Intel Xeon).", "DD-RSH-CAM relaxation of the host's own cell in our DFT code (4 atoms): 11 s on 8 vCPUs (AMD EPYC).", "HSE06 single point of a reference in our DFT code, 2 runs (1 to 2 atoms): 9 to 20 s each on 8 vCPUs (AMD EPYC).", "r²SCAN single point, with a search for lower states, in our DFT code, 4 runs (48 atoms): 36 to 69 s each on 8 vCPUs (AMD EPYC, Intel Xeon).", "r²SCAN single point of a reference in our DFT code, 2 runs (1 to 2 atoms): 3 s each on 8 vCPUs (AMD EPYC).", "G₀W₀ of the host in our DFT code (4 atoms): 34 s on 16 vCPUs (Intel Xeon).", "G₀W₀ of a doped supercell in our DFT code, 2 runs (48 atoms): 73 to 148 s each on 16 vCPUs (Intel Xeon)."]}